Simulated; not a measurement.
{"formula": "Ru3Al2Si3", "space_group": "P-1", "property": "electronic permittivity and Born charges", "method": {"name": "HSE06 perturbation theory, with the ions held, on the structure from r²SCAN", "program": "dft", "known_error": "In our tests of HSE06 on 19 crystals without moments, the electronic permittivity was typically 2% from the measured one, and at worst 35% too low."}, "notes": ["The structure's stability wasn't tested in HSE06.", "The remaining notes are on the crystal's structure and ground state.", "In an intermetallic compound, boride, carbide or silicide of a transition metal, the gap in r²SCAN can be too wide as well as too narrow."], "caution": "Some of these results are doubtful; see the notes after them.", "values": {"electronic_permittivity": null, "refractive_index": null, "principal_refractive_indices": null, "birefringence": null, "reflectance_below_the_gap": null, "electronic_polarisability_Å3_per_formula_unit": null, "electronic_permittivity_tensor": null, "born_charges_e": null}, "structure": {"cell": {"a": 4.756, "b": 6.635, "c": 7.817, "alpha": 102.7, "beta": 106.35, "gamma": 100.59}, "sites": [["Ru", "2i", 0.0399, 0.2886, 0.4217], ["Ru", "2i", 0.1372, 0.32, 0.0571], ["Ru", "2i", 0.3683, 0.0269, 0.2343], ["Al", "2i", 0.048, 0.643, 0.2681], ["Al", "2i", 0.4219, 0.6749, 0.0592], ["Si", "2i", 0.1891, 0.9771, 0.8884], ["Si", "2i", 0.2657, 0.0253, 0.5227], ["Si", "2i", 0.4589, 0.5848, 0.6484]], "relaxed_in": "r²SCAN", "starting_structure": "a guess, made by putting other elements into another crystal's structure, and relaxing or resizing it with learned potentials"}, "ground_state": {"method": "r²SCAN", "program": "dft", "energy_above_hull_meV_per_atom": 0, "magnetic_order": "none"}, "notes_on_the_results": {"notes": ["The numbers that follow are only as calculated, and are too unsure to count as results. The response to a field didn't converge with the k-points of our usual mesh, and no finer one was run. The DFT code puts the error of ε∞ at 4.2.", "Electronic permittivity ε∞, with the ions held: principal values of 17.54, 17.96 and 20.81, with a mean of 18.77. Well below the gap and above the vibrations, the mean gives a refractive index of 4.332, and the birefringence is 0.373.", "Born charges in e, as means over directions, with their range over an element's sites: Ru −6.22 to −5.75, Al +3.02 to +3.27, Si +3.63 to +4.26.", "Where the gap without exact exchange is narrow or closed, as it is here, HSE06's electronic permittivity can be far off."]}, "run_times": {"this_property": ["HSE06 single point (16 atoms, 45 k-points): 38 s on 16 vCPUs (Intel Xeon).", "HSE06 DFPT permittivity and Born charges with their ground state (16 atoms, 45 k-points, 288-point k-mesh for the field's response in a reduced basis, 12-point k-mesh for the exact exchange in that response): 32 min on 32 vCPUs (Intel Xeon).", "Together these used 17 vCPU-hours."]}}